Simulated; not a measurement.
{"formula": "Rb3Pm2AcTe6", "space_group": "C2/m", "property": "refractive index and optical absorption", "method": {"name": "r²SCAN+rVV10 by independent particles, moved to HSE06's gap, without excitons, local fields, phonons or spin–orbit coupling", "program": "our DFT code", "known_error": "We have no test with 4f electrons held in the core, and in our tests on 54 other crystals with direct gaps over 1.2 eV, it missed the refractive index measured below the gap by 3% on average."}, "notes": ["If p, d or f levels of Te form a band edge, spin–orbit coupling mixes them, which can brighten a weak or forbidden transition, though not one that parity forbids, and can shrink the spread between polarisations. The 4f electrons of Pm are held in the core, so every transition from or to them is missing, and the real crystal can absorb light below these onsets.", "Spin–orbit coupling, which is left out, may lower the onsets.", "The onsets share the error of HSE06's gap. In our tests on six semiconductors with 4f electrons in the core, HSE06's gap was narrower than the measured one, mostly an edge of absorption, by 0.35 eV on average and by up to 0.6.", "Coordinates of k are in the reciprocal axes of the conventional cell.", "The remaining notes are on the crystal's structure and ground state.", "Pm is calculated as trivalent, with its 4f electrons held in the core, so their moment and levels are left out. Its PAW file is pslibrary's, regenerated with an added f projector that was set by agreement with VASP.", "The ground state leaves out spin–orbit coupling, which may narrow its gap.", "The gap in r²SCAN+rVV10 is typically 20 to 30% too narrow, by our tests."], "values": {"refractive_index_at_long_wavelengths": 2.42, "electronic_permittivity": 5.86, "refractive_index_at_589_nm": 2.7, "refractive_index_at_589_nm_by_polarisation": {"perpendicular to the ab plane": 2.53, "along b": 2.78, "along a": 2.78}, "birefringence_at_long_wavelengths": 0.143, "birefringence_at_589_nm": 0.249, "abbe_number": null, "onset_of_direct_absorption_at_1_per_μm_eV": 2.73, "onset_above_band_gap_eV": 0.6, "onset_of_direct_absorption_at_10_per_μm_eV": 2.88, "direct_absorption_at_589_nm_per_μm": 0, "efficiency_of_an_ideal_solar_cell_0.5_μm_thick_by_direct_absorption_percent": 6.4}, "structure": {"cell": {"a": 8.092, "b": 14.017, "c": 8.867, "beta": 107.74}, "sites": [["Rb", "2a", 0, 0, 0], ["Rb", "4g", 0, 0.3368, 0], ["Pm", "4h", 0, 0.1671, 0.5], ["Ac", "2d", 0, 0.5, 0.5], ["Te", "4i", 0.2235, 0, 0.7089], ["Te", "8j", 0.2433, 0.327, 0.7103]], "relaxed_in": "r²SCAN+rVV10", "starting_structure": "a calculated one from the Alexandria database"}, "ground_state": {"method": "r²SCAN+rVV10", "program": "our DFT code", "energy_above_hull_meV_per_atom": 6, "magnetic_order_without_4f_moments": "none"}, "notes_on_the_results": {"notes": ["Every transition is moved up by 0.40 eV, which makes the least direct gap 2.59 eV, as in HSE06. The band gap in HSE06 is 2.13 eV, and without phonons nothing is absorbed between the two.", "The transition across r²SCAN+rVV10's least direct gap, at a point near k = (0.03, 0.89, −0.03), is forbidden or nearly so: its Kane energy 2|p|²/m is under 0.01 eV. The first transition at that point whose mean Kane energy is 1 eV or more lies 0.23 eV higher.", "Some polarisation reaches 1 per μm at 2.72 eV, and at 2.84 eV all of them do, a spread of 0.12 eV. The first polarisation lies at 3° from a and the last nearly perpendicular to the ab plane, 84° apart.", "Up to 10 eV, the mean ε₂, smoothed by 0.1 eV, has peaks of 9.7 at 3.3 eV and 8.8 at 5.4 eV.", "The mean index rises by 0.3468 from 656 to 486 nm, for an Abbe number of 4.9, which doesn't count, since the crystal absorbs at or near those wavelengths.", "Sunlight (AM1.5G) offers 11.9 mA/cm² above the band gap of 2.13 eV, of which a film 500 nm thick on a mirror, with no reflection at its front, absorbs 3.9 by direct transitions. With only the radiative loss of a perfect absorber with that gap, a film's efficiency would be 6.4%. With so indirect a gap a real film also absorbs with a phonon's help, as silicon does, and could be far more efficient."]}, "run_times": {"this_property": ["Our DFT code, HSE06 single point with band energies (12 atoms, 3×3×3 k-mesh, bands at 7 k-points): 5.4 min on 32 vCPUs (Intel Xeon).", "Our DFT code, r²SCAN+rVV10 single point with independent-particle optics, 2 runs (12 atoms, 36 k-points): 75 s (1 k-point for the optics, 49 empty bands) and 23 min (102 empty bands, k·p interpolation between the k-points) on 4 vCPUs (Intel Xeon).", "Together these used 4.5 vCPU-hours."]}}